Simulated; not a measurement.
{"formula": "Bi", "space_group": "Cmmm", "property": "electric field gradients and quadrupole couplings", "method": {"name": "r²SCAN+rVV10", "program": "dft", "known_error": "In our tests on 74 crystals, 83 quadrupole couplings of various elements lay typically 10% from the measured ones, and within 25% four times in five, though small ones can be far off."}, "notes": ["Spin–orbit coupling is left out, which can move the gradients at and beside Bi. In our tests it moved some heavy elements' by next to nothing, and Bi's in Bi₂Se₃ by over half."], "caution": "Some of these results are doubtful; see the notes after them.", "values": {"sites": null}, "structure": {"cell": {"a": 4.571, "b": 13.702, "c": 6.522}, "sites": [["Bi", "4k", 0, 0, 0.2384], ["Bi", "8n", 0, 0.3339, 0.2596]], "relaxed_in": "r²SCAN+rVV10", "starting_structure": "a calculated one from the Open Quantum Materials Database"}, "ground_state": {"method": "r²SCAN+rVV10", "program": "dft", "energy_above_hull_meV_per_atom": 53, "magnetic_order": "none"}, "notes_on_the_results": {"notes": ["The gradients are for atoms at rest. Vzz is the tensor's principal value of largest size, in 10²¹ V/m², and η its asymmetry. C_Q is the size of eQVzz/h, for ²⁰⁹Bi, which has spin 9/2 and Q = −422 mb (arXiv:2503.19488). A site's number counts its element's sites in the structure's order. None is given as a value, since a gradient at Bi didn't settle.", "At Bi1, Vzz = −1.46 along c (towards a neighbouring Bi) and η = 0.05, so ²⁰⁹Bi has C_Q = 14.8 MHz and its highest NQR line at 2.47 MHz. A coarser mesh of k-points changes it by 24%.", "The gradient at Bi2 didn't settle, since its Vzz of about −2.11 changes by 0.73 on a coarser mesh of k-points.", "By Löwdin's projections, Bi1's p orbital along the axis of Vzz holds 1.04 electrons, and the two across it 1.03 each on average. These counts move charge from anions to cations, so they compare only between sites with like neighbours, and to about 0.03 electron. In our tests an imbalance of under 0.2 electron followed the gradient poorly.", "The remaining notes are on the crystal's structure and ground state.", "The crystal's relaxation began in space group C2/m with 6 atoms in the primitive cell, and ended within 0.03 Å of the higher symmetry of space group Cmmm.", "The crystal lies 53 meV per atom above another structure of this formula, a measured one (COD 9009658) in space group R-3m."]}, "run_times": {"this_property": ["r²SCAN+rVV10 single point with electric field gradients, 2 runs (6 atoms, 800 eV cutoff): 35 s (900 k-points) and 58 s (1,944 k-points) on 16 vCPUs (AMD EPYC).", "r²SCAN+rVV10 single point (6 atoms, 480 k-points): 10 s on 16 vCPUs (AMD EPYC).", "Together these used 27 vCPU-minutes."]}}